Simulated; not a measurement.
{"formula": "La4BiNSe2", "space_group": "Cmcm", "property": "electric field gradients and quadrupole couplings", "method": {"name": "r²SCAN+rVV10", "program": "dft", "known_error": "In our tests on 74 crystals, 83 quadrupole couplings of various elements lay typically 10% from the measured ones, and within 25% four times in five, though small ones can be far off."}, "notes": ["The gradients are for atoms at rest. Vzz is the tensor's principal value of largest size. A coupling is the size of eQVzz/h, for the isotope's tabulated quadrupole moment Q (Stone, IAEA, INDC(NDS)-0833, 2021, and for Bi arXiv:2503.19488). A site's number counts its element's sites in the structure's order. The gradients are calculated with harder PAW data than usual, which can change the gradients at elements other than Bi by about a tenth.", "Spin–orbit coupling is left out, which can move the gradients at and beside Bi. In our tests it moved some heavy elements' by next to nothing, and Bi's in Bi₂Se₃ by over half."], "caution": "Some of these results are doubtful; see the notes after them.", "structure": {"cell": {"a": 4.302, "b": 14.391, "c": 15.008}, "sites": [["La", "4a", 0, 0, 0], ["La", "4c", 0, 0.4192, 0.25], ["La", "8f", 0, 0.266, 0.6295], ["Bi", "4c", 0, 0.0999, 0.25], ["N", "4c", 0, 0.8317, 0.25], ["Se", "8f", 0, 0.3646, 0.0552]], "relaxed_in": "r²SCAN+rVV10", "starting_structure": "a calculated one from the Alexandria database"}, "values": {"sites": {"La1": {"Vzz_1e21_V_per_m2": 16.6, "asymmetry": 0.1, "isotope": "139La", "quadrupole_coupling_size_MHz": 82.5, "highest_NQR_line_MHz": 17.7}, "La2": {"Vzz_1e21_V_per_m2": -16.5, "asymmetry": 0.39, "isotope": "139La", "quadrupole_coupling_size_MHz": 82.0, "highest_NQR_line_MHz": 17.3}, "La3": {"Vzz_1e21_V_per_m2": -15.0, "asymmetry": 0.22, "isotope": "139La", "quadrupole_coupling_size_MHz": 74.7, "highest_NQR_line_MHz": 15.9}, "Bi": {"Vzz_1e21_V_per_m2": 41.0, "asymmetry": 0.2, "Vzz_axis": "along c", "isotope": "209Bi", "quadrupole_coupling_size_MHz": 419, "highest_NQR_line_MHz": 69.5}, "N": {"Vzz_1e21_V_per_m2": 1.1, "asymmetry": 0.16, "isotope": "14N", "quadrupole_coupling_size_MHz": 0.543, "highest_NQR_line_MHz": 0.429}, "Se": {"Vzz_1e21_V_per_m2": 1.88, "asymmetry": 0.67}}}, "ground_state": {"method": "r²SCAN+rVV10", "program": "dft", "energy_above_hull_meV_per_atom": 82, "magnetic_order": "none"}, "notes_on_the_results": {"notes": ["By Löwdin's projections, Bi's p orbital along the axis of Vzz holds 1.28 electrons, and the two across it 1.32 each on average. These counts move charge from anions to cations, so they compare only between sites with like neighbours, and to about 0.03 electron. In our tests an imbalance of under 0.2 electron followed the gradient poorly.", "At La1, La2, La3, N and Se, a coarser mesh of k-points may change the gradient by up to a quarter, or by 0.04 × 10²¹ V/m² where it is small."]}, "run_times": {"this_property": ["r²SCAN+rVV10 single point with electric field gradients, 2 runs (16 atoms, 800 eV cutoff): 54 s (192 k-points) and 3.8 min (450 k-points) on 16 vCPUs.", "r²SCAN+rVV10 single point (16 atoms, 192 k-points): 25 s on 16 vCPUs (AMD EPYC).", "Together these used 82 vCPU-minutes."]}}